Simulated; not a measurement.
{"formula": "ZrTi2Ga4", "space_group": "I4/mmm", "property": "optical response and colour of a metal", "method": {"name": "r²SCAN", "program": "dft", "known_error": "In our tests on 21 metals, its reflectance near 633 nm missed the measured one by 4 percentage points in the median, but by 19 to 28 in copper, TiN and AuAl₂, and in an earlier test by 38 in VN."}, "notes": ["The spectrum is that of independent particles, without local fields or spin–orbit coupling. The free electrons' damping isn't calculated, but taken as 0.1 eV. The transitions between bands are smeared by 0.1 eV, and their lifetimes, which would smooth peaks and dips, are left out.", "A reflectance is a flat surface's at normal incidence, and the colour is that of its mirror reflection in daylight. They and ε are means over polarisations. The film is free-standing and has that mean ε, and the sunlight is AM1.5G. The sphere is far smaller than the wavelength, and a value for a range is a mean over photon energy. The dip is the lowest clear local minimum from 390 to 750 nm, and its place is only rough.", "The lowest plasmon is taken as the first energy at which ε₁ rises through zero with an ε₂ under 2, or under 5 if that zero is sharp. The strongest peak of energy loss can lie far higher. Over 8 eV ε₁ often grazes zero, so the plasmon can be many eV wide, and another zero could have counted. Its energy hasn't been tested against measurement."], "structure": {"cell": {"a": 6.52, "c": 5.448}, "sites": [["Zr", "2a", 0, 0, 0], ["Ti", "4d", 0, 0.5, 0.25], ["Ga", "8h", 0.3048, 0.3048, 0]], "relaxed_in": "r²SCAN", "starting_structure": "a calculated one from the Materials Project"}, "values": {"unscreened_plasma_energy_of_free_electrons_eV": 3.92, "least_unscreened_plasma_energy_over_polarisations_eV": 3.25, "polarisation_of_plasmon_and_onset": "along c", "lowest_plasmon_eV": 16.19, "interband_onset_eV": null, "reflectance_percent": {"450 nm": 46, "550 nm": 45, "633 nm": 50, "650 nm": 50}, "permittivity_at_633_nm": {"ε1": 3.8, "ε2": 19}, "dip_in_reflectance": {"wavelength_nm": 560, "reflectance_percent": 44}, "interband_ε2": {"0.5 eV": 41, "0.75 eV": 20, "1 eV": 20, "1.25 eV": 18, "1.5 eV": 22, "2 eV": 18, "3 eV": 14, "5 eV": 14}, "colour_CIELAB": {"L*": 74, "a*": -1, "b*": 0, "C*": 1}, "sunlight_absorbed_by_an_opaque_piece_percent": 48, "daylight_through_a_10_nm_film_percent": 25, "width_of_hyperbolic_range_eV": 0.0, "absorption_of_a_small_sphere_in_water_um2_per_um3": {"400 to 700 nm": 13, "700 to 1350 nm": 5.7}, "mean_interband_ε2_from_800_to_2500_nm": 22}, "ground_state": {"method": "r²SCAN", "program": "dft", "energy_above_hull_meV_per_atom": 0, "magnetic_order": "none"}, "notes_on_the_results": {"notes": ["The free electrons' plasma energy is 3.92 eV (3.3 across c and 5.0 along c). The plasmon is given for light polarised along c, where the crystal conducts best. That polarisation's ε₁ first rises through zero at 1.02 eV, but with an ε₂ of 16 that is too damped to count as a plasmon. The lowest zero that is sharp, or has little loss, is the plasmon at 16.19 eV.", "Up to 8 eV, the mean ε₂ of the transitions between bands has a local peak of 15 at 4.3 eV. For light polarised along c, the ε₂ of the transitions between bands is already over 1 at 0.3 eV, the lowest energy that is looked at, so no onset is given. A clear window, in which it stays under 1 just above the plasmon, is looked for only where the plasmon lies under 5 eV.", "At 633 nm, depending on the polarisation, it reflects 53% across c and 44% along c, a contrast of 9 points.", "Between 0.5 and 5 eV, a small sphere of it in water absorbs with its most prominent peak at 2.12 eV, where its cross-section for each volume is 11 μm² per μm³ and ε is 3.1 + 14i for the polarisation that absorbs most. By 5 eV that cross-section has risen further, to 34. The sphere's plasmon needs ε₁ near −3.5 and a small ε₂.", "From 4.31 eV to 4.82 eV, ε₁ is negative for one polarisation and positive for another, and that is the widest of several such stretches. But to count as hyperbolic it has to be larger in size than ε₂ in both, and no such range is 0.05 eV wide. Within that stretch it comes nearest at 4.48 eV, where ε is 4.1 + 14i across c and −2.9 + 14i along c."]}, "run_times": {"this_property": ["r²SCAN single point with independent-particle optics (7 atoms, 8×8×8 k-mesh, 51 empty bands): 3.6 min on 4 vCPUs (AMD EPYC)."]}}